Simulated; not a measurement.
{"formula": "BaB2O4", "space_group": "R-3c", "property": "elastic stiffness", "method": {"name": "r²SCAN, from the stresses under strains of about 1% with the atoms relaxed, at 0 K", "program": "dft", "known_error": "In our tests of r²SCAN on semiconductors and insulators without moments, the bulk modulus was typically 6% from the measured one (167 crystals), and the shear modulus 4%, mostly too high (57)."}, "notes": ["The constants are the independent ones, in Voigt's notation, with x along a and y in the plane of a and b.", "The first three moduli are a polycrystal's, as Hill's means of Reuss's and Voigt's bounds, and they give the sound speeds and the Debye temperature. The hydrostatic bulk modulus is a single crystal's, in the limit of zero pressure. The minimum conductivity is Cahill's estimate of what vibrations alone would carry in the same solid fully disordered, at high temperature, and isn't the crystal's.", "An elastically stable crystal can still have unstable vibrations.", "The remaining notes are on the crystal's structure and ground state.", "The gap in r²SCAN is typically 20 to 30% too narrow, by our tests."], "caution": "Some of these results are doubtful; see the notes after them.", "values": {"bulk_modulus_GPa": 46.3, "shear_modulus_GPa": 15.9, "young_modulus_GPa": 42.9, "poisson_ratio": 0.35, "elastically_stable": true, "elastic_constants_GPa": {"C11": 121, "C12": 55.0, "C13": 25.4, "C33": 40.7, "C44": 6.5, "C14": 4.6}, "density_g_per_cm3": 3.72, "hydrostatic_bulk_modulus_GPa": 37.6, "bulk_modulus_bounds_GPa": [37.6, 55.0], "shear_modulus_bounds_GPa": [10.7, 21.1], "universal_anisotropy_index": 5.3, "bulk_over_shear_modulus": 2.91, "young_moduli_along_x_y_z_GPa": [84.8, 84.8, 33.4], "linear_compressibilities_along_x_y_z_per_TPa": [2.6, 2.6, 21.3], "longitudinal_sound_speed_km_per_s": 4.26, "transverse_sound_speed_km_per_s": 2.07, "mean_sound_speed_km_per_s": 2.33, "debye_temperature_K": 286, "minimum_lattice_thermal_conductivity_W_per_m_K": 0.8}, "measured": ["Measured on Ba3B6O12 (phase not stated): Poisson's ratio 0.41.", "Measured on Ba3(B3O6)2 (β, R3): Poisson's ratio 0.41.", "Measured on Ba3B6O12 (phase not stated): Young's modulus 30 GPa.", "Measured on Ba3(B3O6)2 (β, R3): bulk modulus 60.6 GPa.", "Measured on Ba3B6O12 (phase not stated): bulk modulus 60.6 GPa.", "Measured on Ba3(B3O6)2 (β, R3c): density 3.85 g/cm³ (calculated from X-ray cell, X-ray diffraction).", "Measured on BaB2O4 (β, R3c): density 3.849 g/cm³.", "Measured on Ba3(B3O6)2 (β, R3): shear modulus 11 GPa.", "Measured on Ba3B6O12 (phase not stated): shear modulus 11 GPa."], "structure": {"cell": {"a": 7.247, "c": 39.43}, "sites": [["Ba", "6a", 0, 0, 0.25], ["Ba", "12c", 0, 0, 0.1506], ["B", "36f", 0.0346, 0.2115, 0.4621], ["O", "36f", 0.0099, 0.2705, 0.7974], ["O", "36f", 0.0332, 0.205, 0.5388]], "relaxed_in": "r²SCAN", "starting_structure": "a measured one from the Crystallography Open Database"}, "ground_state": {"method": "r²SCAN", "program": "dft", "energy_above_hull_meV_per_atom": 0, "magnetic_order": "none"}, "notes_on_the_results": {"notes": ["The crystal is so anisotropic that its polycrystal's moduli are only a rough guide."]}, "run_times": {"this_property": ["r²SCAN relaxation in a fixed cell for the elastic constants, 5 runs (42 atoms, 32 k-points): from 32 s (3 steps) to 2.0 min (7 steps) on 16 vCPUs, summing to 8.2 min."]}}